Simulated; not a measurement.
{"formula": "CuAl3As2Se2", "space_group": "P-4m2", "property": "point defect", "of": {"defect": "F on Se's site"}, "method": {"name": "HSE06 supercell at one k-point, with the atoms held where r²SCAN left them after a search in PBEsol, and corrected for its size", "program": "VASP 6.6.1, with our DFT code for the band gap and the permittivities, and pydefect 0.10.1 for the correction", "known_error": "Twenty donors' levels were 0.13 eV from measured ones on average, but the eight deeper than 0.1 eV were 0.3 off and the worst 1.2."}, "notes": ["Charges from +1 to −1 were calculated, in a supercell of 64 atoms whose images lie 11.2 Å apart. There, at one mean-value k-point, away from Γ, VASP relaxed twelve defect structures with PBEsol, and then, with r²SCAN, the best at each charge that the defect held. A relaxation stops, often at its first step in the second functional, once it is predicted to gain under 4 meV more in the first or 8 meV in the second, and that gain is counted. One that runs out of steps may have up to 50 meV left. The size correction (after Kumagai and Oba) uses a static permittivity of 9.4 to 9.7 by axis.", "Only the nearest neighbours are listed, so longer bonds may be left out.", "The remaining notes are on the crystal's structure and ground state.", "r²SCAN puts Cu's and Ag's filled d levels too high, so such a compound's gap is typically 0.6 to 1.1 eV too narrow, and can close."], "values": {"host_band_gap_eV": 2.03, "stable_charges": [1, -1], "transition_levels": [{"charges": "+1/-1", "above_valence_band_eV": 1.46, "below_conduction_band_eV": 0.57}]}, "structure": {"cell": {"a": 3.972, "c": 11.271}, "sites": [["Cu", "1a", 0, 0, 0], ["Al", "1d", 0, 0, 0.5], ["Al", "2f", 0.5, 0.5, 0.2469], ["As", "2g", 0, 0.5, 0.3728], ["Se", "2g", 0, 0.5, 0.8779]], "relaxed_in": "r²SCAN", "starting_structure": "a calculated one, made by putting other elements into a structure from the Materials Project or the Crystallography Open Database and relaxing it with the learned potential PET-OMat"}, "ground_state": {"method": "r²SCAN", "program": "our DFT code", "energy_above_hull_meV_per_atom": 10, "magnetic_order": "none"}, "notes_on_the_results": {"notes": ["VASP then ran HSE06 on four of the defect's structures and on the perfect cell, with the atoms held. Those are the states that were stable in r²SCAN or might become so, and the hybrid hasn't tested any other charge. The valence-band top is the perfect cell's highest level, moved by r²SCAN's step from its k-point to the true top, and the gap of 2.0 eV is HSE06's by our DFT code.", "As the Fermi level rises through the gap, the defect's charge goes from +1 to −1. (+1/−1) lies 1.46 eV above the valence-band top and 0.57 eV below the conduction-band bottom. It takes more than one electron at once (negative U), and there the charge 0 lies 0.18 eV higher.", "Counting from the valence-band top, the study from r²SCAN's energies, in the same gap, has (+1/−1) at 1.36 eV.", "At a charge of +1, it has 2 Al at 1.90 Å, where Se had 2 Cu at 2.42 Å and 2 Al at 2.43 Å (of which 2 Cu are now 3.69 Å away), and lies 0.9 Å off the site. At a charge of −1, it has 2 Al at 1.76 to 1.94 Å, where Se had 2 Cu at 2.42 Å and 2 Al at 2.43 Å (of which 2 Cu are now 3.00 Å away), and lies 1.5 Å off the site, and 2 Cu atoms have moved 0.8 to 0.9 Å towards the defect's site."]}, "run_times": {"this_property": ["Our DFT code, r²SCAN single point (8 atoms, 50 k-points): 8 s on 4 vCPUs (AMD EPYC).", "Our DFT code, HSE06 single point with band energies (8 atoms, 147 k-points, bands at 3 k-points): 88 s on 16 vCPUs (AMD EPYC).", "Our DFT code, r²SCAN single point with band energies (8 atoms, 150 k-points, bands at 4 k-points): 13 s on 4 vCPUs (AMD EPYC).", "Our DFT code, r²SCAN DFPT Γ-point phonons, permittivity and Born charges with their ground state (8 atoms, 128 k-points, further k-points of its own for the field's response): 41 s on 16 vCPUs (AMD EPYC).", "pydefect, finite-size charge corrections, 16 runs: 2 to 3 s each on 4 vCPUs (AMD EPYC), summing to 37 s.", "Its runs, timed or not, include those on the perfect crystal, and the semilocal search for the defect's structures."]}}